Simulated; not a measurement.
{"formula": "SrSe2F10", "space_group": "C2/c", "property": "electronic permittivity and Born charges", "method": {"name": "HSE06 perturbation theory, with the ions held, on the structure from r²SCAN+rVV10", "program": "dft", "known_error": "In our tests of HSE06 on 19 crystals without moments, the electronic permittivity was typically 2% from the measured one, and at worst 35% too low."}, "notes": ["The indices and the reflectance, at normal incidence, hold well below the gap and above the vibrations, and the polarisability is by Clausius and Mossotti's relation. A single permittivity is a mean over directions, and the single index and the reflectance follow from the mean electronic permittivity. The principal indices are listed lowest first, and the birefringence is their spread.", "Tensors have x along a and y in the plane of a and b, and a Born tensor is that of the atom at its site's listed position, with a row for each direction of the field. An element's sites are numbered in the structure's order.", "The structure's stability wasn't tested in HSE06.", "The remaining notes are on the crystal's structure and ground state.", "The gap of a halide in r²SCAN+rVV10 is typically 25 to 35% too narrow, by our tests."], "values": {"electronic_permittivity": 2.45, "refractive_index": 1.57, "principal_refractive_indices": [1.513, 1.566, 1.616], "birefringence": 0.103, "reflectance_below_the_gap": 0.049, "electronic_polarisability_Å3_per_formula_unit": 13.2, "electronic_permittivity_tensor": [[2.3, 0, 0.06], [0, 2.45, 0], [0.06, 0, 2.6]], "born_charges_e": [{"site": "Sr", "mean": 2.68, "tensor": [[2.54, 0, -0.04], [0, 2.77, 0], [0.08, 0, 2.72]]}, {"site": "Se", "mean": 4.11, "tensor": [[3.3, -0.97, 0.2], [-0.76, 4.19, 0.03], [-0.02, 0.14, 4.85]]}, {"site": "F1", "mean": -0.89, "tensor": [[-1.18, -0.39, -0.03], [-0.37, -0.8, 0], [-0.06, -0.07, -0.68]]}, {"site": "F2", "mean": -1.29, "tensor": [[-0.79, -0.18, -0.46], [-0.2, -1.08, -0.57], [-0.64, -0.47, -1.99]]}, {"site": "F3", "mean": -1.15, "tensor": [[-1.29, -0.63, 0.47], [-0.91, -1.29, 0.56], [0.6, 0.48, -0.86]]}, {"site": "F4", "mean": -1.11, "tensor": [[-0.82, 0.51, 0.26], [0.24, -1.55, -0.57], [0.12, -0.67, -0.96]]}, {"site": "F5", "mean": -1.02, "tensor": [[-0.48, 0.23, -0.42], [0, -0.85, 0.67], [-0.05, 0.78, -1.73]]}]}, "structure": {"cell": {"a": 16.661, "b": 4.523, "c": 9.712, "beta": 112.51}, "sites": [["Sr", "4e", 0, 0.0637, 0.25], ["Se", "8f", 0.1533, 0.4407, 0.5654], ["F", "8f", 0.0574, 0.2486, 0.5477], ["F", "8f", 0.0719, 0.4187, 0.8693], ["F", "8f", 0.1092, 0.2809, 0.1559], ["F", "8f", 0.1661, 0.108, 0.462], ["F", "8f", 0.1996, 0.2537, 0.7385]], "relaxed_in": "r²SCAN+rVV10", "starting_structure": "a guess, made by putting other elements into a known structure and scaling its cell"}, "ground_state": {"method": "r²SCAN+rVV10", "program": "dft", "energy_above_hull_meV_per_atom": 0, "magnetic_order": "none"}, "notes_on_the_results": {"notes": ["Light that passes straight through the layers has indices of 1.566 and 1.582, which differ by 0.015."]}, "run_times": {"this_property": ["HSE06 single point (26 atoms, 10 k-points): 30 s on 16 vCPUs (Intel Xeon).", "HSE06 DFPT permittivity and Born charges with their ground state (26 atoms, 10 k-points, further k-points of its own for the field's response): 63 s on 16 vCPUs (Intel Xeon).", "Together these used 25 vCPU-minutes."]}}